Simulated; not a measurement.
{"series": "Capture at the levels of As_Si–Pt_Si in silicon", "what_changes": "the charge", "about": "These values are gathered from the members' own records, and the series may have further members that aren't given here. A pair of members is compared in the methods that have both. The methods disagree on it if two put it in opposite orders, each by more than any stated margin, and it's otherwise too close to tell if one is within that margin. Signs are counted likewise. A percentage is null where the mean size is within the margin. Agreement between methods doesn't show that they're right.", "quantities": [{"quantity": "the level above the valence band, in eV", "methods_and_checks": ["DFT, in supercells of 120 to 224 sites, with the screened hybrid HSE06, r²SCAN with 1/ε∞ of exact exchange (DD-r²SCAN), the middle-range hybrid HISS and plain r²SCAN. Each has its own band edges and its own curves, along the line between the two charges' minima. A small v is a vacancy. HSE06's levels passed their lab check, missing 55 measured ones, mostly in Si, Ge and GaN, by 0.13 eV on average (10% of the gap), while HISS's and r²SCAN's failed it. HSE06's differences within a host missed by 0.14 eV, nearly their own mean size, its only three in oxides were about 0.4 eV too shallow, and no gate oxide or silicon nitride was checked."], "members": [{"member": "(+1/0)", "DD-r²SCAN": 0.56, "HISS": 0.72, "r²SCAN": 0.41}, {"member": "(0/-1)", "note": "Its own record has further notes. It's outside the gap in r²SCAN.", "HSE06": 1.01, "DD-r²SCAN": 0.97, "HISS": 1.18, "r²SCAN": 0.78}]}, {"quantity": "the mean of the two charges' relaxation energies, in eV", "methods_and_checks": ["DFT, in supercells of 120 to 224 sites, with the screened hybrid HSE06, r²SCAN with 1/ε∞ of exact exchange (DD-r²SCAN), the middle-range hybrid HISS and plain r²SCAN. Each has its own band edges and its own curves, along the line between the two charges' minima. A small v is a vacancy. These missed their lab check: 20 in HSE06, mostly in GaN, were too large by 0.17 eV on average (53% of their mean), as an offset and not a factor, though changes within a host were good to 28%."], "members": [{"member": "(+1/0)", "HSE06": 0.13, "DD-r²SCAN": 0.12, "HISS": 0.14, "r²SCAN": 0.09}, {"member": "(0/-1)", "note": "Its own record has further notes.", "HSE06": 0.12, "DD-r²SCAN": 0.12, "HISS": 0.14, "r²SCAN": 0.09}], "agreement": {"margin": 0.03, "all methods": {"on_each_member's_sign": {"agree": 2, "disagree": 0}, "on_each_pair's_order": {"agree": 0, "disagree": 0}}, "DD-r²SCAN against HSE06": {"on_each_member's_sign": {"agree": 2, "disagree": 0}, "on_each_pair's_order": {"agree": 0, "disagree": 0}, "mean_difference": -0.005, "mean_absolute_difference_as_percent_of_the_mean_size": 4.0, "mean_absolute_difference_in_changes_between_members_as_percent_of_their_mean_size": null}, "HISS against HSE06": {"on_each_member's_sign": {"agree": 2, "disagree": 0}, "on_each_pair's_order": {"agree": 0, "disagree": 0}, "mean_difference": 0.015, "mean_absolute_difference_as_percent_of_the_mean_size": 12.0, "mean_absolute_difference_in_changes_between_members_as_percent_of_their_mean_size": null}, "r²SCAN against HSE06": {"on_each_member's_sign": {"agree": 2, "disagree": 0}, "on_each_pair's_order": {"agree": 0, "disagree": 0}, "mean_difference": -0.035, "mean_absolute_difference_as_percent_of_the_mean_size": 28.0, "mean_absolute_difference_in_changes_between_members_as_percent_of_their_mean_size": null}}}, {"quantity": "the classical barrier to capturing an electron, in eV, where the level is in the gap and the curves give one under 2.5"}, {"quantity": "the classical barrier to capturing a hole, in eV, where the level is in the gap and the curves give one under 2.5"}]}